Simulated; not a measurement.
{"formula": "La2Co3Al9", "space_group": "C2/c", "property": "electric field gradients and quadrupole couplings", "method": {"name": "r²SCAN", "program": "dft", "known_error": "In our tests on 74 crystals, 83 quadrupole couplings of various elements lay typically 10% from the measured ones, and within 25% four times in five, though small ones can be far off."}, "notes": ["The gradients are for atoms at rest. Vzz is the tensor's principal value of largest size. A coupling is the size of eQVzz/h, for the isotope's tabulated quadrupole moment Q (Stone, IAEA, INDC(NDS)-0833, 2021). A site's number counts its element's sites in the structure's order.", "The remaining notes are on the crystal's structure and ground state.", "r²SCAN puts the magnetic metals Cr, Fe and Co too low in energy beside many of their compounds, so one that has been made can seem unstable, most of all where that element is among its competing phases."], "caution": "Some of these results are doubtful; see the notes after them.", "structure": {"cell": {"a": 13.076, "b": 7.459, "c": 10.505, "beta": 114.8}, "sites": [["La", "8f", 0.1694, 0.0833, 0.2489], ["Co", "4c", 0.25, 0.25, 0], ["Co", "8f", 0.0851, 0.2455, 0.5015], ["Al", "4e", 0, 0.3703, 0.25], ["Al", "8f", 0.0611, 0.0848, 0.9307], ["Al", "8f", 0.0947, 0.4154, 0.0367], ["Al", "8f", 0.1024, 0.3171, 0.7467], ["Al", "8f", 0.225, 0.4186, 0.4352]], "relaxed_in": "r²SCAN", "starting_structure": "a calculated one from the Alexandria database"}, "values": {"sites": {"La": {"Vzz_1e21_V_per_m2": 1.04, "asymmetry": 0.48, "isotope": "139La", "quadrupole_coupling_size_MHz": 5.17, "highest_NQR_line_MHz": 1.08}, "Co1": {"Vzz_1e21_V_per_m2": 1.96, "asymmetry": 0.45, "isotope": "59Co", "quadrupole_coupling_size_MHz": 19.9, "highest_NQR_line_MHz": 4.18}, "Co2": {"Vzz_1e21_V_per_m2": 1.29, "asymmetry": 0.47, "isotope": "59Co", "quadrupole_coupling_size_MHz": 13.1, "highest_NQR_line_MHz": 2.75}, "Al1": {"Vzz_1e21_V_per_m2": 1.68, "asymmetry": 0.47, "Vzz_axis": "at 80° to its shortest bond (to Co)", "isotope": "27Al", "quadrupole_coupling_size_MHz": 5.97, "highest_NQR_line_MHz": 1.72}, "Al2": {"Vzz_1e21_V_per_m2": 2.05, "asymmetry": 0.08, "Vzz_axis": "at 68° to its shortest bond (to Co)", "isotope": "27Al", "quadrupole_coupling_size_MHz": 7.26, "highest_NQR_line_MHz": 2.17}, "Al3": {"Vzz_1e21_V_per_m2": 4.27, "asymmetry": 0.06, "Vzz_axis": "at 78° to its shortest bond (to Co)", "isotope": "27Al", "quadrupole_coupling_size_MHz": 15.1, "highest_NQR_line_MHz": 4.54}, "Al4": {"Vzz_1e21_V_per_m2": 1.64, "asymmetry": 0.4, "Vzz_axis": "at 85° to its shortest bond (to Co)", "isotope": "27Al", "quadrupole_coupling_size_MHz": 5.81, "highest_NQR_line_MHz": 1.69}, "Al5": {"Vzz_1e21_V_per_m2": 1.97, "asymmetry": 0.24, "Vzz_axis": "at 81° to its shortest bond (to Co)", "isotope": "27Al", "quadrupole_coupling_size_MHz": 6.97, "highest_NQR_line_MHz": 2.07}}}, "ground_state": {"method": "r²SCAN", "program": "dft", "energy_above_hull_meV_per_atom": 70, "magnetic_order": "none"}, "notes_on_the_results": {"notes": ["By Löwdin's projections, Al2's p orbital along the axis of Vzz holds 0.66 electrons, and the two across it 0.78 each on average; Al3's p orbital along the axis of Vzz holds 0.57 electrons, and the two across it 0.80 each on average; Al5's p orbital along the axis of Vzz holds 0.67 electrons, and the two across it 0.78 each on average. These counts move charge from anions to cations, so they compare only between sites with like neighbours, and to about 0.03 electron. In our tests such counts followed large changes of a gradient, but not always those of about 10%.", "At La, Co1 and Co2, a coarser mesh of k-points may change the gradient by up to a quarter, or by 0.04 × 10²¹ V/m² where it is small."]}, "run_times": {"this_property": ["r²SCAN single point with electric field gradients, 2 runs (28 atoms): 15 s (144 k-points) and 19 s (240 k-points) on 16 vCPUs (AMD EPYC).", "r²SCAN single point (28 atoms, 192 k-points): 24 s on 16 vCPUs (AMD EPYC).", "Together these used 15 vCPU-minutes."]}}